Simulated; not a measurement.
{"formula": "CaAg2Ge2", "space_group": "I4/mmm", "property": "plasma frequency and Fermi velocity", "method": {"name": "r²SCAN", "program": "The DFT code and BoltzTraP2 26.3.1", "known_error": "In our tests on 28 metals, its plasma frequencies missed the measured ones by 13% in the median and were mostly too high, most of all in the magnets Fe and FeSn, at 1.7 and 2.6 times the measured."}, "notes": ["BoltzTraP2 interpolated the bands from 180 irreducible k-points. The sums over the Fermi surface are at 300 K, without spin–orbit coupling. The plasma frequency is Drude's, unscreened. All electrons are taken to have one mean free path λ, which isn't calculated. Correlations that make electrons heavier are left out."], "structure": {"cell": {"a": 4.313, "c": 10.952}, "sites": [["Ca", "2a", 0, 0, 0], ["Ag", "4d", 0, 0.5, 0.25], ["Ge", "4e", 0, 0, 0.3907]], "relaxed_in": "r²SCAN", "starting_structure": "a measured one from the Crystallography Open Database"}, "values": {"plasma_frequency_eV": 5.44, "rms_fermi_velocity_1e5_m_per_s": 9.29, "resistivity_times_mean_free_path_1e-16_ohm_m2": 15.7, "lowest_plasma_frequency_eV": 4.96, "highest_plasma_frequency_eV": 6.3, "resistivity_times_mean_free_path_along_best_axis_1e-16_ohm_m2": 12.0, "resistivity_times_mean_free_path_along_worst_axis_1e-16_ohm_m2": 18.6}, "ground_state": {"method": "r²SCAN", "program": "dft", "energy_above_hull_meV_per_atom": 15, "magnetic_order": "none"}, "notes_on_the_results": {"notes": ["The plasma frequency is 4.96 eV in the ab plane and 6.30 along c, with a root mean square of 5.44.", "The resistivity times λ is 18.6 × 10⁻¹⁶ Ω m² in the ab plane and 12.0 along c, with a harmonic mean of 15.7."]}, "run_times": {"this_property": ["r²SCAN single point with band energies, 3 runs (5 atoms, 512 k-points): from 7 s (bands at 89 k-points) to 16 s (bands at 180 k-points) on 4 vCPUs (AMD EPYC), summing to 36 s.", "BoltzTraP2, band interpolation and Boltzmann transport, 2 runs (5 atoms, 3 bands): 8 s (89 irreducible k-points) and 10 s (180 irreducible k-points) on 4 vCPUs (AMD EPYC).", "Together these used 3.6 vCPU-minutes."]}}